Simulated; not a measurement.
{"formula": "LaCrMoO6", "space_group": "P-31c", "property": "magnetic ordering temperature, exchange couplings and magnons", "method": {"name": "r²SCAN+U (U = 1 eV on Cr and 2.7 eV on Mo) fit to collinear orders' energies, with a classical Monte Carlo", "program": "The DFT code and UppASD 6.0.2", "known_error": "On oxides and fluorides with a U it was mostly too low, and came within a quarter of the measured ordering temperature for 7 of 9 in our first test but only 1 of 11 in a second, where it gave 0.1 to 2 times the measured one, and it was far too high for a ferromagnetic iodide."}, "notes": ["These values belong to the calculated collinear order, which may well not be the real one, and another order would have others.", "The couplings are from the energies of collinear orders, with the relaxed crystal held. 10 runs were made, in cells of up to 36 atoms. The k-meshes have 24 to 48 points.", "The Curie–Weiss temperature is much rougher than an ordering temperature, and can have the wrong sign where couplings compete.", "A coupling's neighbours are the number of such pairs that an atom of its first site has, on average.", "With the same couplings, quantum spins S would have mean-field and Curie–Weiss temperatures (S + 1)/S times as large as these classical ones.", "With a U the couplings and magnons may still be too strong. Classical spins order too low, which can hide that in the temperature.", "The remaining notes are on the crystal's structure and ground state.", "In our tests on oxides, the gap in r²SCAN with a U missed measured ones by 0.5 eV on average, and was about as often too wide as too narrow.", "r²SCAN+U can choose the wrong magnetic order, or give one to a crystal that really has none."], "caution": "The crystal's structure or ground state is in some doubt; see the notes after the results.", "values": {"curie_temperature_K": 25, "mean_field_temperature_K": 40, "curie_weiss_temperature_K": 40, "model_keeps_the_order": true, "magnon_bandwidth_meV": 10, "spin_wave_stiffness_meV_Å2": 19, "exchange_stiffness_pJ_per_m": 0.19, "mean_spins_with_what_they_induce_μB": {"Cr": 3.0}, "chief_couplings": [{"pair": "Cr–Cr", "distance_Å": 5.15, "neighbours": 6, "J_meV": 1.66}, {"pair": "Cr–Cr", "distance_Å": 5.95, "neighbours": 6, "J_meV": 0.05}, {"pair": "Cr–Cr", "distance_Å": 7.87, "neighbours": 6, "J_meV": 0.02}]}, "structure": {"cell": {"a": 5.152, "c": 10.308}, "sites": [["La", "2b", 0, 0, 0], ["Cr", "2c", "1/3", "2/3", 0.25], ["Mo", "2d", "2/3", "1/3", 0.25], ["O", "12i", 0.0083, 0.3792, 0.6456]], "relaxed_in": "r²SCAN+U (U = 1 eV on Cr and 2.7 eV on Mo)", "starting_structure": "a calculated one from the Open Quantum Materials Database"}, "ground_state": {"method": "r²SCAN+U", "program": "dft", "energy_above_hull_meV_per_atom": 51, "magnetic_order": "ferromagnetic", "kind_of_order_is_decided_in_this_method": false}, "notes_on_the_results": {"notes": ["They are fitted to E = −Σ J e·e over pairs of unit vectors, so a positive J favours parallel spins. There are 3 couplings, out to 7.9 Å, which take in those of longer bonds. The fit misses the energies by 0.00 meV per spin, where those energies span 6.8 meV per spin.", "All of one atom's couplings add up to: Cr +10.3 meV.", "In the model this order is stable against every small turn, so no spiral, canting or other order lies lower.", "The magnons are from linear spin-wave theory without anisotropy. Their stiffness is the geometric mean of three principal values that run from 3.5 to 45 meV Å².", "The remaining notes are on the crystal's structure and ground state.", "The magnetic order is undecided, since the lowest states are too close to rank with confidence.", "The gap depends on the order: in r²SCAN+U and on the same k-points, another state, with opposed spins and no net moment, has a gap that is 0.13 eV wider."]}, "run_times": {"this_property": ["r²SCAN+U single point, 2 runs (18 atoms, 48 k-points, spin-polarised): 17 to 22 s each on 4 vCPUs (AMD EPYC).", "r²SCAN+U single point, 8 runs (36 atoms, spin-polarised): from 11 s to 19 s (both of those: 24 k-points) on 16 vCPUs (AMD EPYC), summing to 2.0 min.", "UppASD, classical Heisenberg Monte Carlo temperature scan with the model's ground state and spin waves (2 spins and 18 couplings per cell, supercells of some thousands of spins): 40 s on 16 vCPUs (AMD EPYC).", "Together these used 46 vCPU-minutes."]}}